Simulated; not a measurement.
{"formula": "AgAu5Zn2", "space_group": "Immm", "property": "Bader charges", "method": {"name": "r²SCAN, with Bader's analysis of the density", "program": "our DFT code", "known_error": "In our tests on over 100 crystals, our DFT code's and VASP's mean charges of an element differed by 0.01 e in the median, and by about 0.3 e at most, in perchlorates, where our DFT code's match a calculation with all the electrons."}, "notes": ["Sites are numbered by element in the order of the structure's list, and are given only where an element's atoms differ by 0.05 e or more.", "A Bader charge is not an oxidation state: in a salt it's usually smaller, and in an alloy it also counts how the atoms share the space.", "Our own script averages the atoms' charges, and gives any maximum of the density on a bond between two like atoms of a non-metal or metalloid to those atoms.", "Electrons between the atoms, as in an electride, count as an atom's unless the density has a maximum there.", "The values leave out spin–orbit coupling."], "caution": "The crystal's structure or ground state is in some doubt; see the notes after the results.", "values": {"mean_charges_e": {"Ag": 0.17, "Au": -0.26, "Zn": 0.56}, "charges_of_unlike_sites_e": {"Au1": -0.19, "Au2": -0.28}, "mean_basin_volumes_Å3": {"Ag": 17.2, "Au": 18.7, "Zn": 12.2}}, "structure": {"cell": {"a": 2.977, "b": 8.424, "c": 10.778}, "sites": [["Ag", "2a", 0, 0, 0], ["Au", "2d", 0.5, 0, 0.5], ["Au", "8l", 0, 0.2411, 0.3681], ["Zn", "4j", 0.5, 0, 0.2541]], "relaxed_in": "r²SCAN", "starting_structure": "a calculated one from the Alexandria database"}, "ground_state": {"method": "r²SCAN", "program": "our DFT code", "energy_above_hull_meV_per_atom": 50, "magnetic_order": "none"}, "notes_on_the_results": {"notes": ["The remaining notes are on the crystal's structure and ground state.", "Another structure of this formula, one from Alexandria in space group Pbam, lies 19 meV per atom below the crystal."]}, "run_times": {"this_property": ["Our DFT code, r²SCAN single point with Bader charges (8 atoms, 648 k-points): 56 s on 4 vCPUs (Intel Xeon)."]}}